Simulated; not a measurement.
{"formula": "CuRu3O12", "space_group": "R3c", "property": "Bader charges", "method": {"name": "r²SCAN+U (U = 3 eV on Cu), with Bader's analysis of the density", "program": "our DFT code", "known_error": "In our tests on over 100 crystals, our DFT code's and VASP's mean charges of an element differed by 0.01 e in the median, and by about 0.3 e at most, in perchlorates, where our DFT code's match a calculation with all the electrons."}, "notes": ["Sites are numbered by element in the order of the structure's list, and are given only where an element's atoms differ by 0.05 e or more.", "A Bader charge is not an oxidation state: in a salt it's usually smaller, and in an alloy it also counts how the atoms share the space.", "Our own script averages the atoms' charges, and gives any maximum of the density on a bond between two like atoms of a non-metal or metalloid to those atoms.", "The remaining notes are on the crystal's structure and ground state.", "r²SCAN+U can choose the wrong magnetic order, or give one to a crystal that really has none."], "caution": "The crystal's structure or ground state is in some doubt; see the notes after the results.", "structure": {"cell": {"a": 8.625, "c": 27.723}, "sites": [["Cu", "6a", 0, 0, 0], ["Ru", "18b", 0.0219, 0.4065, 0.2537], ["O", "18b", 0.1175, 0.2321, 0.5387], ["O", "18b", 0.1367, 0.3712, 0.8987], ["O", "18b", 0.195, 0.4273, 0.2873], ["O", "18b", 0.2347, 0.4441, 0.6222]], "relaxed_in": "r²SCAN+U (U = 3 eV on Cu)", "starting_structure": "a calculated one from the Alexandria database"}, "values": {"mean_charges_e": {"Cu": 1.14, "Ru": 2.36, "O": -0.68}, "charges_of_unlike_sites_e": {"O1": -0.76, "O2": -0.61, "O3": -0.63, "O4": -0.74}, "mean_basin_volumes_Å3": {"Cu": 9.2, "Ru": 11.7, "O": 17.4}}, "ground_state": {"method": "r²SCAN+U", "program": "our DFT code", "energy_above_hull_meV_per_atom": 63, "magnetic_order": "ferromagnetic", "kind_of_order_is_decided_in_this_method": false}, "notes_on_the_results": {"notes": ["The basins leave out 15% of the cell, where the density is under 0.001 electrons per bohr³.", "The remaining notes are on the crystal's structure and ground state.", "The magnetic order is undecided, since a rougher run with opposed spins, which are slight within the atomic spheres, ended near or below parallel spins and wasn't followed up.", "Where a spin is spread over several atoms, as here, the gap in r²SCAN+U was mostly from a tenth to nearly all of HSE06's in our tests."]}, "run_times": {"this_property": ["Our DFT code, r²SCAN+U single point with Bader charges (32 atoms, 196 k-points, spin-polarised): 1.9 min on 16 vCPUs (AMD EPYC)."]}}